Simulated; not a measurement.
{"formula": "NaNbO3", "space_group": "Pbcm", "property": "relaxed structure and ground state", "method": {"name": "RPBE", "program": "dft", "in_general": "The crystal is relaxed with density functional theory in a plane-wave PAW code, using RPBE, a GGA functional, with spin. DFT starts from a learned potential's guess (PET-MAD or PET-OMat) where that lies near the starting structure, and from the starting structure too where the guess goes far. A few collinear magnetic orders are tried wherever a moment survives, and the relaxation keeps the starting symmetry unless such an order lowers it. All this is at 0 K, for perfectly ordered crystals, without zero-point energy, spin–orbit coupling, a Hubbard U or long-range dispersion forces."}, "structure": {"cell": {"a": 5.658, "b": 5.749, "c": 15.683}, "sites": [["Na", "4c", 0.2608, 0.25, 0], ["Na", "4d", 0.2596, 0.2007, 0.25], ["Nb", "8e", 0.2428, 0.7154, 0.1251], ["O", "4c", 0.6951, 0.25, 0], ["O", "4d", 0.1971, 0.7721, 0.25], ["O", "8e", 0.034, 0.0417, 0.1111], ["O", "8e", 0.4588, 0.0276, 0.6392]], "relaxed_in": "RPBE", "starting_structure": "a measured one from the Crystallography Open Database", "before_relaxation": {"space_group": "Pbcm", "cell": {"a": 5.501, "b": 5.562, "c": 15.537}, "sites": [["Na", "4c", 0.229, 0.25, 0], ["Na", "4d", 0.229, 0.217, 0.25], ["Nb", "8e", 0.2531, 0.7344, 0.1251], ["O", "4c", 0.678, 0.25, 0], ["O", "4d", 0.213, 0.778, 0.25], ["O", "8e", 0.035, 0.022, 0.113], ["O", "8e", 0.477, 0.051, 0.651]]}}, "values": {"volume_Å3_per_atom": 12.75, "density_g_per_cm3": 4.27, "formation_energy_eV_per_atom": -2.36, "band_gap_eV": 2.57, "least_direct_gap_eV": 2.57, "magnetic_order": "none"}, "measured": ["Measured at an unlisted temperature: a = 5.501 Å, b = 5.562 Å and c = 15.537 Å (Mishchuk et al., Inorganic Materials, 2004; COD 9014348). The relaxed volume is 7.3% larger. In the measured cell, the relaxed fractional coordinates put every atom within 0.25 Å of its measured place. One Nb atom's nearest neighbours in the measured crystal include O at 1.95 Å, and in the relaxed one those two lie 2.25 Å apart, while another O has come from 2.05 to 1.87 Å."], "notes_on_the_results": {"notes": ["Relaxed NaNbO₃: space group Pbcm, 40 atoms in the primitive cell, 12.75 Å³ per atom, 4.27 g/cm³", "Neighbours: Na1 has 12 O at 2.46 to 3.20 Å [distorted NaO₁₂ cuboctahedron]. Na2 has 9 O (8 at 2.49 to 2.70 and 1 at 3.10 Å) [3 more O at 3.30 to 3.37 Å]. Nb has 6 O at 1.87 to 2.25 Å [NbO₆ octahedron, uneven bonds, angles 82 to 99°]. O1 has 2 Nb at 2.00 Å (160° apart) and 3 Na (1 at 2.46 and 2 at 2.89 Å). O2 has 2 Nb at 2.00 Å (156° apart) and 3 Na (1 at 2.49, 1 at 2.62 and 1 at 3.10 Å). O3 has 2 Nb at 1.87 and 2.23 Å (152° apart) and 3 Na (1 at 2.47, 1 at 2.69 and 1 at 2.94 Å). O4 has 2 Nb at 1.87 and 2.25 Å (165° apart) and 4 Na (3 at 2.59 to 2.77 and 1 at 3.13 Å). The shortest Na–Nb distance is 3.32 Å, Nb–Nb 3.92 Å and Na–Na 3.93 Å.", "DFT ends in this structure both from the starting structure and from a learned potential's guess.", "Formation energy: −2.360 eV per atom, from bcc Na (space group Im-3m), bcc Nb (space group Im-3m) and O₂ molecules.", "Magnetism: no moments survive from a start with parallel spins.", "Band gap (RPBE): 2.57 eV, direct, at Γ."]}, "run_times": {"this_calculation": ["The learned potential PET-MAD, first guess at the structure, which DFT may not use (40 atoms): 10 s on 4 vCPUs (AMD EPYC).", "RPBE single point, 2 runs (40 atoms, 18 k-points, spin-polarised): 16 to 74 s each on 4 vCPUs.", "RPBE single point (40 atoms, 80 k-points): 16 s on 16 vCPUs (Intel Xeon).", "RPBE relaxation (40 atoms, 18 k-points, 8 steps): 11 s on 16 vCPUs (AMD EPYC).", "RPBE relaxation (40 atoms, 12 k-points, 9 steps): 29 s on 4 vCPUs (AMD EPYC).", "RPBE single point with band energies, 2 runs (40 atoms, 18 k-points): 10 s (bands at 48 k-points) and 14 s (bands at 31 k-points) on 16 vCPUs.", "Together these used 22 vCPU-minutes."]}}